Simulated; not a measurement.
{"formula": "BaLaAuSeS2", "space_group": "Cmcm", "property": "point defect", "of": {"defect": "Au vacancy"}, "method": {"name": "r²SCAN+rVV10 supercell at one k-point, searched from several starting structures in PBEsol, corrected for its size, and set against HSE06's band edges", "program": "VASP 6.6.1, with our DFT code for the band edges and the permittivity, and pydefect 0.10.1 for the correction", "known_error": "This sort of defect wasn't checked systematically, but donors' levels deeper than 0.1 eV were 0.4 eV from measured ones on average, and anion vacancies' 0.6 eV, and localised holes were up to 0.8 eV too deep; formation energies were 0.5 eV off for Schottky and Frenkel pairs, nearly all in halides, and a like calculation of neutral oxygen vacancies was 0.8 eV off."}, "notes": ["Charges from +1 to −1 were calculated, in a supercell of 60 atoms whose images lie 10.9 Å apart. There, at one mean-value k-point, away from Γ, VASP relaxed eight defect structures with PBEsol, and then, with r²SCAN+rVV10, the best at each charge that the defect held. A relaxation stops, often at its first step in the second functional, once it is predicted to gain under 4 meV more in the first or 8 meV in the second, and that gain is counted. One that runs out of steps may have up to 50 meV left. The size correction (after Kumagai and Oba) uses a static permittivity of 12.2 to 19.1 by axis.", "The remaining notes are on the crystal's structure and ground state.", "The gap in r²SCAN+rVV10 is typically 20 to 30% too narrow, by our tests."], "caution": "Some of these results are doubtful; see the notes after them.", "values": {"host_band_gap_eV": 2.43, "stable_charges": [0, -1], "further_charges_may_be_stable": true, "transition_levels": [{"charges": "0/-1", "above_valence_band_eV": 0.09, "below_conduction_band_eV": 2.34, "kind": "hole localised at the defect"}], "formation_energy_with_fermi_level_at_valence_band_top_eV": {"+1": 1.36, "0": 1.13, "-1": 1.22}, "formation_energy_with_fermi_level_in_mid_gap_eV": 0.01, "growth_for_these_energies": {"favours_the_defect": "most", "chemical_potentials_from_elements_at_0_K_eV": {"Au": 0.0}, "in_equilibrium_with": ["the phases into which the crystal would decompose, in its place", "elemental Au"]}, "unpaired_electrons": {"0": 1, "-1": 0}}, "structure": {"cell": {"a": 4.231, "b": 13.939, "c": 10.941}, "sites": [["Ba", "4c", 0, 0.2414, 0.25], ["La", "4a", 0, 0, 0], ["Au", "4c", 0, 0.5334, 0.25], ["Se", "4c", 0, 0.9139, 0.25], ["S", "8f", 0, 0.3636, 0.5637]], "relaxed_in": "r²SCAN+rVV10", "starting_structure": "a calculated one from the Open Quantum Materials Database"}, "ground_state": {"method": "r²SCAN+rVV10", "program": "our DFT code", "energy_above_hull_meV_per_atom": 44, "magnetic_order": "none"}, "notes_on_the_results": {"notes": ["Aligned by the mean electrostatic potential, HSE06's valence-band top lies 0.32 eV below r²SCAN+rVV10's, and its conduction-band bottom 0.15 eV above r²SCAN+rVV10's, whose gap is 1.95 eV with the supercell's settings. These values leave out spin–orbit coupling, which narrows the ground state's gap by 0.02 eV. Unless it is said below, a deep level stays put while those edges move, so its depth changes by that edge's shift.", "At the level (0/−1) the hole is localised on a single S (one with 3 Ba and 2 La neighbours). Its energy is taken from the orbital that it empties, in the distorted cell with that orbital filled, since r²SCAN would spread it out, and moves with the valence-band top from r²SCAN to HSE06. It isn't known whether the defect can turn positive, since no starting structure put a second hole into the first one's distortion.", "At a charge of −1, its 2 nearest S (at first 2.49 Å away) move by under 0.05 Å on average, and its 2 nearest Se (at first 2.69 Å away) move about 0.05 Å inwards. At a charge of 0 the defect has the localised hole. 62% of its orbital is on one S. The S's 2 bonds to La, of 2.87 Å, lengthen by 0.13 Å, and its 3 bonds to Ba, of 3.24 to 3.79 Å, lengthen by between 0.01 and 0.71 Å. The S moves 0.38 Å relative to those neighbours.", "At a charge of +1 it or the atoms near it can rearrange, but the best such structure that was found misses being stable by 0.23 eV where it comes nearest: one Se atom nearby moves 1.0 Å towards the site, and then has 1 Se at 2.42 Å, while one other Se atom moves 0.9 Å towards the site.", "These energies put the crystal 44 meV per atom above its competing phases of other formulas, so it is taken as level with them, which narrows the chemical potentials' range or fixes them.", "Much of the conduction-band bottom lies on La, whose 4f levels r²SCAN+rVV10 misplaces, so the defect's levels are less sure than usual.", "These further numbers aren't settled. The distortion that traps the hole costs 0.53 eV, so that its light would peak at 1.81 eV.", "With the Fermi level less than 1.21 eV below the conduction-band bottom its energy is below zero, so it would form until it had pushed the Fermi level back.", "Only the nearest neighbours are listed, so longer bonds may be left out. HSE06 often makes so wide a gap too narrow, by a few tenths of an eV or, in the widest, by over 2 eV, so levels may lie further from one edge or both than is given, and one just inside the true gap may be missed. The edges' error also passes into the formation energies of charged states, and of those with a shallow or localised carrier."]}, "run_times": {"this_property": ["Our DFT code, r²SCAN single point, 2 runs (12 atoms): 14 s (48 k-points) and 22 s (144 k-points) on 4 vCPUs (AMD EPYC).", "Our DFT code, r²SCAN single point with band energies (12 atoms, 48 k-points, bands at 52 k-points): 9 s on 16 vCPUs (AMD EPYC).", "Our DFT code, r²SCAN single point with band energies, 2 runs (12 atoms, 48 k-points, bands at 8 k-points): 10 to 19 s each on 4 vCPUs (AMD EPYC).", "Our DFT code, HSE06 single point with band energies (12 atoms, 48 k-points, bands at 2 k-points): 3.4 min on 16 vCPUs (AMD EPYC).", "Our DFT code, r²SCAN single point with band energies (12 atoms, 81 k-points, bands at 4 k-points): 12 s on 4 vCPUs (AMD EPYC).", "Our DFT code, r²SCAN DFPT Γ-point phonons, permittivity and Born charges with their ground state (12 atoms, 81 k-points, further k-points of its own for the field's response): 57 s on 16 vCPUs (AMD EPYC).", "pydefect, finite-size charge corrections, 12 runs: 2 to 6 s each on 4 vCPUs, summing to 40 s.", "Its runs, timed or not, include those on the perfect crystal, and any on an element, but not those behind its hull of competing phases."]}}